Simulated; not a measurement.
{"subject": "Diffusion of H along the Σ3 (112)[1-10] symmetric tilt boundary of Ta (bcc)", "series": ["Solutes and the host's own atoms diffusing along the Σ3 (112)[1-10] symmetric tilt boundary of Ta (bcc), in which the moving element changes", "Diffusion of H along grain boundaries of Ta (bcc), in which the boundary changes", "Diffusion of H along the Σ3 (112)[1-10] symmetric tilt boundary of metals, in which the host changes"], "method": "Plane-wave PAW r²SCAN, at a cutoff of 510 eV, with no spin–orbit coupling, zero-point energy, tunnelling or entropy. The periodic cell has 108 sites and one defect, 9.3 Å from its images. Its size is fixed, as are the atoms at its second boundary, 12.2 Å away. The perfect crystal's cell has 128 sites, and meshes that are about as dense. A learned potential proposed the defect's forms and the hops between them, some of several atoms at once, within about 4.5 Å of the boundary. An optimiser of ours then relaxed on r²SCAN's forces the forms that might be lowest, and the forms and saddles of the lowest routes, aiming at 0.03 eV/Å, on 5 k-points and with a Gaussian smearing of 0.25 eV. Those runs had no spin. Hops in which atoms pass from site to site in a ring round the cell were left out. Each relaxed hop was traced from end to end, in steps that move no atom by more than about 0.7 Å, so a short one may have no points but its ends and its top. No frequencies were calculated. Each energy is a single point on 30 k-points, with a search for lower electronic states, extrapolated from a smearing of 0.15 eV. There the program solves a few k-points and interpolates to the rest, and the search's trials take a coarser mesh. The other methods are such single points on r²SCAN's deciding structures, on 30 k-points, scaled to their own volume of Ta: PBEsol (480 eV, lengths × 0.9924) and RPBE (480 eV, lengths × 1.0104). Lengths, charges and moments are r²SCAN's. A route is a chain of hops that carries H on without end, at least partly along the named direction, and its migration barrier is its highest point over that defect's lowest form. Each activation energy counts from the lowest state in its own cell, so where the boundary binds the mover it can have a higher one than the crystal and still carry more. An activation energy adds the cost of forming that defect from the lowest state of H in the same cell, with the host's atoms taken from or given to the perfect crystal. H was made to travel only as an interstitial.", "known_errors": "In random cases without a gap, a second search, twice as hard and on another potential, changed the easiest direction's value by 0.03 eV on average (2% of the mean value), and by over 0.1 eV in 4 of 32, and the other direction's by 0.02 eV on average (1% of the mean value), and by over 0.1 eV in 3 of 32. In tests, mostly of metals' grain boundaries, a new search in a cell of about twice the area changed the easiest direction's value by 0.15 eV on average (8% of the mean value), and by over 0.1 eV in 7 of 12, and the other direction's by 0.13 eV on average (6% of the mean value), and by over 0.1 eV in 3 of 11. One ordered boundary or interface at 0 K isn't a real one, which is more disordered and has many routes.", "lab_check": "This sort missed its lab check, of activation energies in metals. Differences between guests in one metal were off by 0.41 eV, or 148% of their measured size. Differences between metals' self-diffusion were off by 0.50 eV, or 54% of their measured size. Most guests' measurements are of the triple product, which includes segregation, and were compared with the route's top over the guest in the perfect crystal. The median of three of our higher-energy boundaries stood for a polycrystal. Each was taken in its easiest direction, though a real polycrystal needs the harder ones too.", "clean_boundary": {"method": "r²SCAN", "crystal": "bcc", "sigma": 3, "disorientation_deg": 60.0, "energy_J_m2": 0.256, "excess_volume_A": 0.04, "work_of_separation_J_m2": 5.55, "roomiest_hole_radius_A": 1.9, "roomiest_hole_radius_in_the_bulk_A": 1.85, "repeat_in_coincidence_cells": 1, "found_by": "A search of 3,547 trials on interatomic potentials, ranked by the learned PET-MAD, varied the grains' slide, the boundary's number of atoms and its repeat, at the crystal's composition. r²SCAN relaxed the lowest candidates, and this is the lowest of those that ended soundly, or the simplest that ties with it."}, "in_the_perfect_crystal": [{"defect": "H on a site", "searched": {"PET-MAD": {"starts": 5, "forms": 1}, "r²SCAN": {"forms": 1}}, "forms": [{"form": "A", "H": {"neighbours_A": {"Ta": [1.92, 2.25, 2.25, 2.26, 2.26]}, "next_atom_beyond_those_A": 3.69, "Voronoi_volume_A3": 14.1, "from_the_nearest_Ta_site_A": 1.46, "Bader_charge_e": -0.6}, "over_the_lowest_form_eV": {"r²SCAN": 0.0}}], "lowest_form_over_the_lowest_state_of_H_here_eV": {"r²SCAN": 2.78, "PBEsol": 2.75, "RPBE": 2.56}}, {"defect": "H as an interstitial", "searched": {"PET-MAD": {"starts": 18, "forms": 1, "paths": 12}, "r²SCAN": {"forms": 1, "paths": 1}}, "forms": [{"form": "A", "H": {"neighbours_A": {"Ta": [1.91, 1.91, 1.91, 1.91]}, "next_atom_beyond_those_A": 3.0, "Voronoi_volume_A3": 10.0, "Bader_charge_e": -0.73}, "over_the_lowest_form_eV": {"r²SCAN": 0.0}}], "lowest_form_over_the_lowest_state_of_H_here_eV": {"r²SCAN": 0.0, "PBEsol": 0.0, "RPBE": 0.0}, "main_hops": [{"hop": 1, "between_forms": ["A", "A"], "atoms_that_move_A": [["H", 1.17]], "H_at_the_top": {"neighbours_A": {"Ta": [1.85, 1.85, 1.88]}, "next_atom_beyond_those_A": 2.4, "Voronoi_volume_A3": 10.1, "Bader_charge_e": -0.72}, "top_over_its_two_ends_eV": {"r²SCAN": [0.19, 0.19]}, "top_over_the_lowest_form_eV": {"r²SCAN": 0.19}}], "lowest_route_in_any_direction": {"hops_in_a_repeat": 3, "repeat_A": 2.86, "highest_hop": 1, "migration_barrier_eV": {"r²SCAN": 0.19, "PBEsol": 0.19, "RPBE": 0.18}}}], "at_the_boundary": [{"defect": "H on a site", "searched": {"PET-MAD": {"starts": 17, "forms": 6}, "r²SCAN": {"forms": 2}}, "forms": [{"form": "A", "H": {"height_A": 2.7, "neighbours_A": {"Ta": [1.93, 2.18, 2.19, 2.29, 2.39]}, "next_atom_beyond_those_A": 3.62, "Voronoi_volume_A3": 14.2, "from_the_nearest_Ta_site_A": 1.41, "Bader_charge_e": -0.6}, "over_the_lowest_form_eV": {"r²SCAN": 0.0}}], "lowest_form_over_the_lowest_state_of_H_here_eV": {"r²SCAN": 2.46, "PBEsol": 2.41, "RPBE": 2.25}}, {"defect": "H as an interstitial", "searched": {"PET-MAD": {"starts": 60, "forms": 11, "paths": 428}, "r²SCAN": {"forms": 10, "paths": 4, "further_tops_looked_at": 10}}, "forms": [{"form": "A", "H": {"height_A": 4.74, "neighbours_A": {"Ta": [1.91, 1.91, 1.91, 1.91]}, "next_atom_beyond_those_A": 2.98, "Voronoi_volume_A3": 10.0, "Bader_charge_e": -0.73}, "over_the_lowest_form_eV": {"r²SCAN": 0.0}}, {"form": "B", "H": {"height_A": 3.74, "neighbours_A": {"Ta": [1.9, 1.91, 1.91, 1.91]}, "next_atom_beyond_those_A": 2.98, "Voronoi_volume_A3": 9.9, "Bader_charge_e": -0.73}, "over_the_lowest_form_eV": {"r²SCAN": 0.03}}], "lowest_form_over_the_lowest_state_of_H_here_eV": {"r²SCAN": 0.0, "PBEsol": 0.0, "RPBE": 0.0}, "main_hops": [{"hop": 1, "between_forms": ["A", "A"], "atoms_that_move_A": [["H", 2.32]], "H_at_the_top": {"height_A": 4.96, "neighbours_A": {"Ta": [1.85, 1.85, 1.88]}, "next_atom_beyond_those_A": 2.4, "Voronoi_volume_A3": 10.1, "Bader_charge_e": -0.72}, "top_over_its_two_ends_eV": {"r²SCAN": [0.2, 0.2]}, "top_over_the_lowest_form_eV": {"r²SCAN": 0.2}}, {"hop": 2, "between_forms": ["A", "A"], "atoms_that_move_A": [["H", 2.35]], "H_at_the_top": {"height_A": 5.78, "neighbours_A": {"Ta": [1.85, 1.85, 1.89]}, "next_atom_beyond_those_A": 2.4, "Voronoi_volume_A3": 10.1, "Bader_charge_e": -0.72}, "top_over_its_two_ends_eV": {"r²SCAN": [0.2, 0.2]}, "top_over_the_lowest_form_eV": {"r²SCAN": 0.2}}, {"hop": 3, "between_forms": ["A", "A"], "atoms_that_move_A": [["H", 2.86]], "H_at_the_top": {"height_A": 6.31, "neighbours_A": {"Ta": [1.85, 1.85, 1.89]}, "next_atom_beyond_those_A": 2.4, "Voronoi_volume_A3": 10.1, "Bader_charge_e": -0.72}, "top_over_its_two_ends_eV": {"r²SCAN": [0.21, 0.21]}, "top_over_the_lowest_form_eV": {"r²SCAN": 0.21}}], "lowest_route_along_[1-10]": {"hops_in_a_repeat": 2, "repeat_A": {"[1-10]": 4.67, "[11-1]": 0.0}, "highest_hop": 2, "migration_barrier_eV": {"r²SCAN": 0.2, "PBEsol": 0.19, "RPBE": 0.19}}, "lowest_route_along_[11-1]": {"hops_in_a_repeat": 1, "repeat_A": {"[1-10]": 0.0, "[11-1]": 2.86}, "highest_hop": 3, "migration_barrier_eV": {"r²SCAN": 0.21, "PBEsol": 0.2, "RPBE": 0.2}}}], "result": {"in the perfect crystal": {"carried_in_r²SCAN_by": "H as an interstitial", "activation_energy_eV": {"r²SCAN": 0.19, "PBEsol": 0.19, "RPBE": 0.18}}, "along [1-10]": {"carried_in_r²SCAN_by": "H as an interstitial", "activation_energy_eV": {"r²SCAN": 0.2, "PBEsol": 0.19, "RPBE": 0.19}}, "along [11-1]": {"carried_in_r²SCAN_by": "H as an interstitial", "activation_energy_eV": {"r²SCAN": 0.21, "PBEsol": 0.2, "RPBE": 0.2}}, "segregation_energy_eV_negative_if_bound": {"r²SCAN": 0.02, "PBEsol": 0.02, "RPBE": 0.02}, "easiest_top_over_the_lowest_state_in_the_perfect_crystal_eV": {"r²SCAN": 0.22, "PBEsol": 0.21, "RPBE": 0.21}, "easiest_direction_less_the_perfect_crystal_eV": {"r²SCAN": 0.01, "PBEsol": 0.01, "RPBE": 0.01}, "agreement": "In r²SCAN, PBEsol and RPBE the difference is within 0.05 eV of zero.", "with_the_segregation_energy_counted": {"about": "That difference plus the segregation energy is the change in the activation energy of the flux of H, while it's dilute and in equilibrium with the perfect crystal. A strongly bound one soon fills its sites, and then gains less.", "easiest_direction_less_the_perfect_crystal_eV": {"r²SCAN": 0.03, "PBEsol": 0.02, "RPBE": 0.02}, "agreement": "In r²SCAN, PBEsol and RPBE the difference is within 0.05 eV of zero."}, "log10_rates": {"about": "The common logarithm of (kT/h) exp(−E/kT), per second, with that activation energy as E. The prefactor is assumed, and entropies and correlation are left out, so it may be off by a few powers of ten.", "at_100_C": {"easiest direction": {"r²SCAN": 10.2, "PBEsol": 10.3, "RPBE": 10.3, "spread": 0.1}, "perfect crystal": {"r²SCAN": 10.3, "PBEsol": 10.3, "RPBE": 10.5, "spread": 0.2}}, "at_400_C": {"easiest direction": {"r²SCAN": 11.6, "PBEsol": 11.7, "RPBE": 11.7, "spread": 0.1}, "perfect crystal": {"r²SCAN": 11.7, "PBEsol": 11.7, "RPBE": 11.8, "spread": 0.1}}}}, "structures": {"of": "H as an interstitial, at the boundary, relaxed in r²SCAN", "cell_A": [[9.3474, 0.0, 0.0], [4.6737, 8.5862, 0.0], [0.0, 0.0, 24.359]], "boundary_at_z_A": 12.18, "symbols": "Ta Ta Ta Ta Ta Ta Ta Ta Ta Ta Ta Ta Ta Ta Ta Ta Ta Ta Ta Ta Ta Ta Ta Ta Ta Ta Ta Ta Ta Ta Ta Ta Ta Ta Ta Ta Ta Ta Ta Ta Ta Ta Ta Ta Ta Ta Ta Ta Ta Ta Ta Ta Ta Ta Ta Ta Ta Ta Ta Ta Ta Ta Ta Ta Ta Ta Ta Ta Ta Ta Ta Ta Ta Ta Ta Ta Ta Ta Ta Ta Ta Ta Ta Ta Ta Ta Ta Ta Ta Ta Ta Ta Ta Ta Ta Ta Ta Ta Ta Ta Ta Ta Ta Ta Ta Ta Ta Ta H", "lowest_form_A": [[1.17, 1.59, 0.67], [3.5, 0.16, 23.69], [5.84, 1.59, 0.67], [8.18, 0.16, 23.69], [5.84, 4.45, 0.67], [8.18, 3.02, 23.69], [5.84, 7.32, 0.67], [8.18, 5.88, 23.69], [10.52, 4.45, 0.67], [12.85, 3.02, 23.69], [10.52, 7.32, 0.67], [12.85, 5.88, 23.69], [3.5, 0.74, 2.07], [1.17, 2.66, 3.38], [3.51, 1.69, 4.73], [1.17, 0.74, 6.08], [3.51, 2.64, 7.43], [1.18, 1.68, 8.78], [3.51, 0.74, 10.09], [1.18, 2.75, 11.49], [3.51, 1.31, 12.84], [1.18, 2.16, 14.24], [3.5, 0.24, 15.56], [1.17, 1.21, 16.92], [3.51, 2.16, 18.27], [1.17, 0.26, 19.62], [3.51, 1.22, 20.97], [1.17, 2.17, 22.29], [8.18, 0.74, 2.07], [5.84, 2.66, 3.38], [8.18, 1.7, 4.73], [5.85, 0.74, 6.08], [8.18, 2.64, 7.43], [5.85, 1.68, 8.78], [8.19, 0.74, 10.09], [5.85, 2.75, 11.49], [8.19, 1.31, 12.84], [5.84, 2.15, 14.22], [8.19, 0.23, 15.55], [5.8, 1.16, 16.91], [8.22, 2.16, 18.32], [5.84, 0.26, 19.62], [8.18, 1.22, 20.98], [5.84, 2.17, 22.29], [8.18, 3.6, 2.07], [5.84, 5.52, 3.38], [8.18, 4.56, 4.73], [5.85, 3.6, 6.08], [8.18, 5.5, 7.43], [5.85, 4.54, 8.78], [8.19, 3.6, 10.09], [5.85, 5.61, 11.5], [8.19, 4.18, 12.83], [5.84, 5.02, 14.24], [8.22, 3.12, 15.51], [5.8, 4.13, 16.92], [8.19, 5.05, 18.28], [5.84, 3.13, 19.64], [8.18, 4.08, 20.98], [5.84, 5.03, 22.29], [8.18, 6.46, 2.07], [5.84, 8.38, 3.38], [8.18, 7.42, 4.73], [5.85, 6.46, 6.08], [8.18, 8.37, 7.44], [5.85, 7.4, 8.78], [8.19, 6.46, 10.1], [5.85, 8.47, 11.5], [8.18, 7.04, 12.84], [5.84, 7.88, 14.24], [8.18, 5.97, 15.56], [5.84, 6.95, 16.92], [8.18, 7.89, 18.27], [5.84, 5.99, 19.62], [8.18, 6.95, 20.97], [5.84, 7.89, 22.28], [12.85, 3.6, 2.07], [10.52, 5.52, 3.38], [12.86, 4.56, 4.73], [10.52, 3.6, 6.08], [12.86, 5.5, 7.43], [10.52, 4.54, 8.78], [12.86, 3.6, 10.09], [10.52, 5.61, 11.5], [12.86, 4.17, 12.84], [10.52, 5.02, 14.24], [12.86, 3.12, 15.56], [10.52, 4.08, 16.91], [12.84, 5.04, 18.27], [10.53, 3.12, 19.63], [12.85, 4.08, 20.98], [10.52, 5.03, 22.28], [12.85, 6.46, 2.07], [10.52, 8.38, 3.38], [12.86, 7.42, 4.73], [10.52, 6.46, 6.08], [12.86, 8.37, 7.43], [10.52, 7.41, 8.78], [12.86, 6.46, 10.09], [10.52, 8.47, 11.5], [12.86, 7.04, 12.84], [10.52, 7.88, 14.24], [12.86, 5.97, 15.56], [10.51, 6.92, 16.91], [12.85, 7.9, 18.27], [10.52, 5.99, 19.62], [12.85, 6.95, 20.97], [10.51, 7.9, 22.28], [7.02, 2.65, 16.92]], "top_of_the_easiest_route_A": [[1.17, 1.59, 0.67], [3.5, 0.16, 23.69], [5.84, 1.59, 0.67], [8.18, 0.16, 23.69], [5.84, 4.45, 0.67], [8.18, 3.02, 23.69], [5.84, 7.32, 0.67], [8.18, 5.88, 23.69], [10.52, 4.45, 0.67], [12.85, 3.02, 23.69], [10.52, 7.32, 0.67], [12.85, 5.88, 23.69], [3.5, 0.74, 2.07], [1.17, 2.66, 3.38], [3.51, 1.69, 4.73], [1.17, 0.74, 6.08], [3.51, 2.64, 7.43], [1.18, 1.68, 8.78], [3.51, 0.73, 10.09], [1.17, 2.75, 11.49], [3.51, 1.31, 12.83], [1.17, 2.16, 14.24], [3.51, 0.23, 15.54], [1.17, 1.22, 16.92], [3.5, 2.17, 18.26], [1.17, 0.27, 19.61], [3.51, 1.22, 20.97], [1.17, 2.17, 22.28], [8.18, 0.74, 2.07], [5.84, 2.66, 3.38], [8.18, 1.69, 4.73], [5.84, 0.74, 6.08], [8.18, 2.64, 7.43], [5.85, 1.68, 8.78], [8.19, 0.73, 10.09], [5.85, 2.74, 11.49], [8.18, 1.31, 12.83], [5.84, 2.15, 14.23], [8.18, 0.23, 15.54], [5.84, 1.12, 16.84], [8.18, 2.16, 18.26], [5.84, 0.24, 19.63], [8.18, 1.22, 20.97], [5.84, 2.17, 22.31], [8.18, 3.6, 2.07], [5.84, 5.52, 3.38], [8.18, 4.56, 4.73], [5.84, 3.6, 6.08], [8.18, 5.5, 7.43], [5.85, 4.54, 8.78], [8.18, 3.6, 10.09], [5.85, 5.61, 11.49], [8.18, 4.17, 12.83], [5.84, 5.03, 14.22], [8.18, 3.1, 15.55], [5.84, 4.13, 16.87], [8.18, 5.04, 18.26], [5.84, 3.16, 19.72], [8.18, 4.09, 20.98], [5.84, 5.04, 22.29], [8.18, 6.46, 2.07], [5.84, 8.38, 3.38], [8.18, 7.42, 4.73], [5.84, 6.46, 6.08], [8.18, 8.37, 7.43], [5.85, 7.4, 8.78], [8.19, 6.46, 10.09], [5.85, 8.47, 11.49], [8.18, 7.03, 12.83], [5.84, 7.89, 14.24], [8.17, 5.96, 15.55], [5.84, 6.95, 16.9], [8.18, 7.89, 18.26], [5.84, 6.0, 19.62], [8.18, 6.95, 20.97], [5.84, 7.91, 22.28], [12.85, 3.6, 2.07], [10.52, 5.52, 3.38], [12.85, 4.56, 4.73], [10.52, 3.6, 6.08], [12.86, 5.5, 7.43], [10.52, 4.54, 8.78], [12.86, 3.6, 10.09], [10.52, 5.61, 11.49], [12.86, 4.17, 12.83], [10.52, 5.01, 14.24], [12.85, 3.11, 15.55], [10.52, 4.07, 16.9], [12.85, 5.04, 18.26], [10.52, 3.12, 19.61], [12.85, 4.09, 20.98], [10.52, 5.03, 22.28], [12.85, 6.46, 2.07], [10.52, 8.38, 3.38], [12.85, 7.42, 4.73], [10.52, 6.46, 6.08], [12.86, 8.37, 7.43], [10.52, 7.4, 8.78], [12.86, 6.46, 10.09], [10.52, 8.47, 11.49], [12.86, 7.03, 12.83], [10.52, 7.87, 14.23], [12.86, 5.96, 15.55], [10.52, 6.9, 16.9], [12.85, 7.89, 18.26], [10.52, 5.98, 19.62], [12.85, 6.95, 20.97], [10.52, 7.89, 22.28], [5.85, 2.59, 17.96]]}, "run_times": ["search for forms and paths on the learned potential PET-MAD, 11 runs (108 to 129 atoms): 2 to 510 s each on 8 vCPUs (AMD EPYC, Intel Xeon).", "search for forms and paths on the learned potential PET-MAD (109 atoms): 1,217 s on 16 vCPUs (Intel Xeon).", "force constants on the learned potential PET-MAD, from which DFT's optimiser starts, 10 runs (108 to 109 atoms): 23 to 70 s each on 8 vCPUs (AMD EPYC, Intel Xeon).", "r²SCAN relaxations of forms, paths and saddles in the DFT code, 12 runs (108 to 109 atoms): 15 to 95 s each on one H100.", "r²SCAN single point, with a search for lower electronic states, in the DFT code, 11 runs (108 to 129 atoms): 55 to 74 s each on one H100.", "PBEsol stresses of the perfect crystal, for its lattice, in the DFT code (1 atoms): 38 s on 16 vCPUs (Intel Xeon).", "PBEsol single point, with a search for lower electronic states, in the DFT code, 11 runs (108 to 129 atoms): 18 to 35 s each on one H100.", "RPBE stresses of the perfect crystal, for its lattice, in the DFT code (1 atoms): 9 s on 16 vCPUs (Intel Xeon).", "RPBE single point, with a search for lower electronic states, in the DFT code, 11 runs (108 to 129 atoms): 19 to 38 s each on one H100.", "r²SCAN relaxations of forms, paths and saddles in the DFT code, 3 runs (128 to 129 atoms): 453 to 762 s each on 8 vCPUs (AMD EPYC 9755)."]}